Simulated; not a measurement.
{"formula": "Y3InO", "space_group": "P6_3/mmc", "property": "optical response and colour of a metal", "method": {"name": "r²SCAN", "program": "dft", "known_error": "In our tests on 21 metals, its reflectance near 633 nm missed the measured one by 4 percentage points in the median, but by 19 to 28 in copper, TiN and AuAl₂, and in an earlier test by 38 in VN."}, "notes": ["The spectrum is that of independent particles, without local fields or spin–orbit coupling. The free electrons' damping isn't calculated, but taken as 0.1 eV. The transitions between bands are smeared by 0.1 eV, and their lifetimes, which would smooth peaks and dips, are left out.", "A reflectance is a flat surface's at normal incidence, and the colour is that of its mirror reflection in daylight. They and ε are means over polarisations. The film is free-standing and has that mean ε, and the sunlight is AM1.5G. The sphere is far smaller than the wavelength, and a value for a range is a mean over photon energy.", "These are the figures of the magnetic order that is given, and can change much with that order. The plasma energy and colour can be far off if the moments are false.", "The lowest plasmon is taken as the first energy at which ε₁ rises through zero with an ε₂ under 2, or under 5 if that zero is sharp. The strongest peak of energy loss can lie far higher. Over 8 eV ε₁ often grazes zero, so the plasmon can be many eV wide, and another zero could have counted. Its energy hasn't been tested against measurement.", "The remaining notes are on the crystal's structure and ground state.", "r²SCAN can give a metal moments that are too large, or that the real one lacks, and can choose the wrong order."], "values": {"unscreened_plasma_energy_of_free_electrons_eV": 2.72, "least_unscreened_plasma_energy_over_polarisations_eV": 2.51, "polarisation_of_plasmon_and_onset": "across c", "lowest_plasmon_eV": 9.34, "interband_onset_eV": null, "reflectance_percent": {"450 nm": 40, "550 nm": 42, "633 nm": 44, "650 nm": 44}, "permittivity_at_633_nm": {"ε1": 0.95, "ε2": 12}, "interband_ε2": {"0.5 eV": 24, "0.75 eV": 22, "1 eV": 22, "1.25 eV": 24, "1.5 eV": 21, "2 eV": 12, "3 eV": 7.5, "5 eV": 5.9}, "colour_CIELAB": {"L*": 72, "a*": -1, "b*": 3, "C*": 3}, "sunlight_absorbed_by_an_opaque_piece_percent": 51, "daylight_through_a_10_nm_film_percent": 37, "width_of_hyperbolic_range_eV": 0.0, "absorption_of_a_small_sphere_in_water_um2_per_um3": {"400 to 700 nm": 22, "700 to 1350 nm": 6.9}, "mean_interband_ε2_from_800_to_2500_nm": 23}, "structure": {"cell": {"a": 6.789, "c": 5.614}, "sites": [["Y", "6h", 0.8338, 0.6676, 0.25], ["In", "2c", "1/3", "2/3", 0.25], ["O", "2a", 0, 0, 0]], "relaxed_in": "r²SCAN", "starting_structure": "a calculated one from the Alexandria database"}, "ground_state": {"method": "r²SCAN", "program": "dft", "energy_above_hull_meV_per_atom": 26, "magnetic_order": "ferromagnetic", "kind_of_order_is_decided_in_this_method": false}, "notes_on_the_results": {"notes": ["The free electrons' plasma energy is 2.72 eV (2.8 across c and 2.5 along c). The plasmon is given for light polarised across c, where the crystal conducts best. That polarisation's ε₁ first rises through zero at 0.64 eV, but with an ε₂ of 23 that is too damped to count as a plasmon. The lowest zero that is sharp, or has little loss, is the plasmon at 9.34 eV.", "Up to 8 eV, the mean ε₂ of the transitions between bands has a local peak of 7.5 at 5.7 eV. For light polarised across c, the ε₂ of the transitions between bands is already over 1 at 0.3 eV, the lowest energy that is looked at, so no onset is given. A clear window, in which it stays under 1 just above the plasmon, is looked for only where the plasmon lies under 5 eV.", "The absorption of a small sphere of it in water has no strong, clear peak between 0.5 and 5 eV, but rises to 65 μm² per μm³ by 5 eV. The sphere's plasmon needs ε₁ near −3.5 and a small ε₂.", "From 4.25 eV to 4.97 eV, ε₁ is negative for one polarisation and positive for another, and that is the widest of several such stretches. But to count as hyperbolic it has to be larger in size than ε₂ in both, and no such range is 0.05 eV wide. Within that stretch it comes nearest at 4.62 eV, where ε is −1.2 + 6.3i across c and 1.4 + 7.6i along c.", "The remaining notes are on the crystal's structure and ground state.", "Another structure of this formula, one built by analogy with a form of Pr₃InO, in space group Pm-3m, lies 11 meV per atom below the crystal."]}, "run_times": {"this_property": ["r²SCAN single point with independent-particle optics (10 atoms, 576 k-points, 150 bands, k·p interpolation between the k-points, spin-polarised): 54 s on 16 vCPUs (AMD EPYC)."]}}